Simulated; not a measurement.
{"formula": "LaScSb", "space_group": "I4/mmm", "property": "orbital make-up of the electronic states", "method": {"name": "r²SCAN+rVV10, with Löwdin's projections of the states", "program": "our DFT code", "known_error": "In our tests on 61 crystals, our DFT code and VASP agreed within 0.05 eV on a centre and 1 point on a share nine times in ten, but another choice of orbitals often changes a share by 10 to 60% of itself, and typically moves a centre by 0.1 eV, or by 0.3 for an early metal's d and 0.7 for a metal's p."}, "notes": ["Our DFT code projects the states on free atoms' orbitals, made orthogonal by Löwdin's method, and our own script averages over energy, so counts and shares are approximate.", "A shell's centre is the mean energy of the middle 80% of its filled states, over all its element's atoms, and its marks are the means around their 10% and 90% points. Its count includes its share of the bonds, so a formally empty shell has one too.", "Energies are from the Fermi level, and states are counted down to −12 eV, or −17 for La 5d, Sc 3d, Sb 5s and Sb 5p. A shell may have gaps between its marks, so its centre is a mean and needn't be a level. Weight in a distant band can pull a mark far out, and the centre too.", "Densities of states are of both spins, and are converged to about 5%, except beside narrow peaks and in dips. Those at the Fermi level are averaged over about 0.1 eV, so beside a steep edge they take in its tail.", "The rest of the states lies in shells that aren't named, such as most elements' outer s, or in no orbital, as between the atoms. Most metals' empty p shells aren't projected on, so their neighbours' counts and shares take in part of that weight.", "The d shells of La and Sc are wide enough to take in part of the neighbours' states, so their weight in the filled states and at the Fermi level can be too high.", "The f shell of La is empty in the free atom, so its count is mixed in from other states, and its weight in the filled states and at the Fermi level depends much on the projection.", "These states are calculated without spin–orbit coupling, which would split Sb 5p.", "The remaining notes are on the crystal's structure and ground state.", "r²SCAN+rVV10 can give a metal moments that are too large, or that the real one lacks, and can choose the wrong order."], "caution": "The crystal's structure or ground state is in some doubt; see the notes after the results.", "values": {"filled_shells": {"La 5d": {"electrons_per_atom": 2.3, "centre_eV": -2.01, "lower_mark_eV": null, "upper_mark_eV": -0.3}, "La 4f": {"electrons_per_atom": 0.1, "centre_eV": -1.68, "lower_mark_eV": -4.4, "upper_mark_eV": -0.2}, "Sc 3d": {"electrons_per_atom": 1.9, "centre_eV": -1.3, "lower_mark_eV": -4.4, "upper_mark_eV": -0.2}, "Sb 5s": {"electrons_per_atom": 1.5, "centre_eV": -9.77, "lower_mark_eV": -10.1, "upper_mark_eV": -8.9}, "Sb 5p": {"electrons_per_atom": 3.8, "centre_eV": -3.04, "lower_mark_eV": -4.2, "upper_mark_eV": -2.1}}, "states_at_the_fermi_level_per_eV_per_atom": 0.7, "mean_states_per_eV_per_atom_in_ranges_from_the_fermi_level": {"−1.5 to 0 eV": 0.64, "−0.3 to 0 eV": 0.8, "0 to 0.3 eV": 0.9, "0 to 1.5 eV": 1.16}, "shares_at_the_fermi_level_percent": {"La 5d": 42, "Sc 3d": 41, "La 4f": 3, "Sb 5p": 3, "the rest": 10}, "states_at_the_fermi_level_per_eV_per_atom_of_its_element": {"La 5d": 0.88, "La 4f": 0.073, "Sc 3d": 0.87, "Sb 5s": 0.006, "Sb 5p": 0.056}}, "structure": {"cell": {"a": 4.484, "c": 17.096}, "sites": [["La", "4e", 0, 0, 0.1768], ["Sc", "4c", 0, 0.5, 0], ["Sb", "4e", 0, 0, 0.3778]], "relaxed_in": "r²SCAN+rVV10", "starting_structure": "a calculated one from the Materials Project"}, "ground_state": {"method": "r²SCAN+rVV10", "program": "our DFT code", "energy_above_hull_meV_per_atom": 0, "magnetic_order": "ferromagnetic"}, "notes_on_the_results": {"notes": ["Part of La 5d lies far down, among the s bands, which pull its lower mark down to −6.0 eV, so that isn't given as a value.", "Within 1.5 eV of the Fermi level the density of states, per eV and atom and averaged over about 0.1 eV, is highest (2.12) at the upper end of that range. Within 1.5 eV of the Fermi level it is lowest (0.36) at the lower end of that range.", "The remaining notes are on the crystal's structure and ground state.", "Learned potentials relaxed some other structures of this formula and put them higher, and DFT didn't calculate them, so one may still be lower.", "Spin–orbit coupling takes the ground state's density of states at the Fermi level from 0.70 to 1.25 per eV per atom. So large a change may come from a sharp peak, and is then unreliable."]}, "run_times": {"this_property": ["Our DFT code, r²SCAN+rVV10 single point with density of states (6 atoms, 8×8×8 k-mesh, 15×15×15 k-mesh for the density of states, spin-polarised): 30 s on 16 vCPUs (AMD EPYC)."]}}